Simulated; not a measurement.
{"formula": "Gd3BiRu4O14", "space_group": "R-3m", "property": "orbital make-up of the electronic states", "method": {"name": "r²SCAN, with Löwdin's projections of the states", "program": "our DFT code", "known_error": "In our tests on 61 crystals, our DFT code and VASP agreed within 0.05 eV on a centre and 1 point on a share nine times in ten, but another choice of orbitals often changes a share by 10 to 60% of itself, and typically moves a centre by 0.1 eV, or by 0.3 for an early metal's d and 0.7 for a metal's p."}, "notes": ["Our DFT code projects the states on free atoms' orbitals, made orthogonal by Löwdin's method, and our own script averages over energy, so counts and shares are approximate.", "A shell's centre is the mean energy of the middle 80% of its filled states, over all its element's atoms, and its marks are the means around their 10% and 90% points. Its count includes its share of the bonds, so a formally empty shell has one too.", "What a shell has below the lowest energy that is counted, as in the 2s bands of N, O and F, is left out, so its count can be short.", "r²SCAN puts Gd's filled 4f states about 3 eV too high, and its empty ones too low.", "Energies are from the valence-band top, and states are counted down to −12 eV, or −17 for Bi 6s. A shell may have gaps between its marks, so its centre is a mean and needn't be a level. Weight in a distant band can pull a mark far out, and the centre too.", "The shares of the highest filled and the lowest empty state are means over any states that are degenerate with them. Those within 0.3 eV can differ, since a flatter band nearby can outweigh that state.", "The rest of the states lies in shells that aren't named, such as most elements' outer s, or in no orbital, as between the atoms. Most metals' empty p shells aren't projected on, so their neighbours' counts and shares take in part of that weight.", "The d shell of Gd is wide enough to take in part of the neighbours' states, so its weight in the filled states can be too high.", "These states are calculated without spin–orbit coupling, which would split Bi 6p and Gd 4f.", "The remaining notes are on the crystal's structure and ground state.", "The magnetic orders were compared without spin–orbit coupling, which is strong on Ru, and can change which is lowest.", "r²SCAN can choose the wrong magnetic order, or give one to a crystal that really has none."], "caution": "The crystal's structure or ground state is in some doubt; see the notes after the results.", "structure": {"cell": {"a": 7.27, "c": 17.707}, "sites": [["Gd", "9d", 0.5, 0, 0.5], ["Bi", "3a", 0, 0, 0], ["Ru", "3b", 0, 0, 0.5], ["Ru", "9e", 0.5, 0, 0], ["O", "6c", 0, 0, 0.1275], ["O", "18h", 0.1371, 0.8629, 0.6944], ["O", "18h", 0.1391, 0.8609, 0.4447]], "relaxed_in": "r²SCAN", "starting_structure": "a calculated one from the Alexandria database"}, "values": {"filled_shells": {"Gd 5d": {"electrons_per_atom": 1.1, "centre_eV": -4.81, "lower_mark_eV": -6.8, "upper_mark_eV": -2.4}, "Gd 4f": {"electrons_per_atom": 7.1, "centre_eV": -4.14, "lower_mark_eV": -4.6, "upper_mark_eV": -3.5}, "Bi 6s": {"electrons_per_atom": 1.8, "centre_eV": -9.23, "lower_mark_eV": -11.0, "upper_mark_eV": -2.1}, "Bi 6p": {"electrons_per_atom": 1.2, "centre_eV": -5.37, "lower_mark_eV": -7.0, "upper_mark_eV": -1.7}, "Ru 4d": {"electrons_per_atom": 5.9, "centre_eV": -3.57, "lower_mark_eV": -7.1, "upper_mark_eV": -0.5}, "O 2p": {"electrons_per_atom": 4.9, "centre_eV": -4.37, "lower_mark_eV": -6.8, "upper_mark_eV": -2.2}}, "shares_within_0.3_eV_of_the_valence_band_top_percent": {"Ru 4d": 70, "O 2p": 25, "Gd 5d": 1, "Bi 6s": 1, "the rest": 3}, "shares_within_0.3_eV_of_the_conduction_band_bottom_percent": {"Ru 4d": 75, "O 2p": 20, "Bi 6p": 1, "Gd 5d": 1, "the rest": 2}, "shares_of_the_highest_filled_state_percent": {"Ru 4d": 72, "O 2p": 23, "Gd 5d": 1, "Bi 6s": 1, "the rest": 2}, "shares_of_the_lowest_empty_state_percent": {"Ru 4d": 74, "O 2p": 20, "Bi 6s": 1, "Gd 5d": 1, "the rest": 3}}, "ground_state": {"method": "r²SCAN", "program": "our DFT code", "energy_above_hull_meV_per_atom": 3, "magnetic_order": "antiferromagnetic"}, "notes_on_the_results": {"notes": ["The remaining notes are on the crystal's structure and ground state.", "In its magnetic order, a distortion shifts atoms by up to 0.09 Å, which is averaged out in the structure that is given.", "The ground state's band edges weren't searched for again with spin–orbit coupling, so its gap with that may be too wide.", "Without a U, the gap in r²SCAN of a compound with moments on an open d shell can be several times too narrow."]}, "run_times": {"this_property": ["Our DFT code, r²SCAN single point with density of states (44 atoms, 48 k-points, 384-point k-mesh for the density of states, spin-polarised): 30 min on 16 vCPUs (Intel Xeon)."]}}